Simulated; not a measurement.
{"formula": "VWMo2", "space_group": "P4/mmm", "property": "orbital make-up of the electronic states", "method": {"name": "r²SCAN, with Löwdin's projections of the states", "program": "our DFT code", "known_error": "In our tests on 61 crystals, our DFT code and VASP agreed within 0.05 eV on a centre and 1 point on a share nine times in ten, but another choice of orbitals often changes a share by 10 to 60% of itself, and typically moves a centre by 0.1 eV, or by 0.3 for an early metal's d and 0.7 for a metal's p."}, "notes": ["Our DFT code projects the states on free atoms' orbitals, made orthogonal by Löwdin's method, and our own script averages over energy, so counts and shares are approximate.", "A shell's centre is the mean energy of the middle 80% of its filled states, over all its element's atoms, and its marks are the means around their 10% and 90% points. Its count includes its share of the bonds, so a formally empty shell has one too.", "Energies are from the Fermi level, and states are counted down to −17 eV. A shell may have gaps between its marks, so its centre is a mean and needn't be a level. Weight in a distant band can pull a mark far out, and the centre too.", "Densities of states are of both spins, and are converged to about 5%, except beside narrow peaks and in dips. Those at the Fermi level are averaged over about 0.1 eV, so beside a steep edge they take in its tail.", "The rest of the states lies in shells that aren't named, such as most elements' outer s, or in no orbital, as between the atoms. Most metals' empty p shells aren't projected on, so their neighbours' counts and shares take in part of that weight.", "These states are calculated without spin–orbit coupling, which would split W 5d."], "structure": {"cell": {"a": 4.401, "c": 3.119}, "sites": [["V", "1a", 0, 0, 0], ["W", "1c", 0.5, 0.5, 0], ["Mo", "2e", 0, 0.5, 0.5]], "relaxed_in": "r²SCAN", "starting_structure": "a calculated one from the Open Quantum Materials Database"}, "values": {"filled_shells": {"V 3d": {"electrons_per_atom": 3.8, "centre_eV": -1.79, "lower_mark_eV": -3.8, "upper_mark_eV": -0.6}, "W 5d": {"electrons_per_atom": 4.9, "centre_eV": -2.86, "lower_mark_eV": -4.6, "upper_mark_eV": -1.1}, "Mo 4d": {"electrons_per_atom": 5.3, "centre_eV": -2.57, "lower_mark_eV": -4.5, "upper_mark_eV": -0.9}}, "states_at_the_fermi_level_per_eV_per_atom": 0.42, "mean_states_per_eV_per_atom_in_ranges_from_the_fermi_level": {"−1.5 to 0 eV": 1.03, "−0.3 to 0 eV": 0.44, "0 to 0.3 eV": 0.46, "0 to 1.5 eV": 0.7}, "shares_at_the_fermi_level_percent": {"Mo 4d": 42, "V 3d": 25, "W 5d": 14, "the rest": 20}, "states_at_the_fermi_level_per_eV_per_atom_of_its_element": {"V 3d": 0.41, "W 5d": 0.22, "Mo 4d": 0.35}}, "ground_state": {"method": "r²SCAN", "program": "our DFT code", "energy_above_hull_meV_per_atom": 10, "magnetic_order": "none"}, "notes_on_the_results": {"notes": ["Within 1.5 eV of the Fermi level the density of states, per eV and atom and averaged over about 0.1 eV, is highest (1.51) at −0.85 eV. Within 1.5 eV of the Fermi level it is lowest (0.39) at −0.05 eV.", "The remaining notes are on the crystal's structure and ground state.", "The crystal lies 10 meV per atom above another structure of this formula, one from OQMD in space group Fm-3m."]}, "run_times": {"this_property": ["Our DFT code, r²SCAN single point with density of states (4 atoms, 704 k-points, 4,725-point k-mesh for the density of states): 19 s on 4 vCPUs (AMD EPYC)."]}}